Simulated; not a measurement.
{"formula": "LiCaNiF6", "space_group": "P-31c", "property": "electronic permittivity and Born charges", "method": {"name": "HSE06 perturbation theory, with the ions held, on the structure from r²SCAN+U (U = 2.4 eV on Ni)", "program": "dft", "known_error": "In our tests of HSE06 on 15 magnetic insulators, beside four in which it gave no value or didn't finish, the electronic permittivity was typically 6% from the measured one, and no crystal's mean error was much over 10%, except in two compounds of Eu, whose values were 20 and 51% too high."}, "notes": ["The remaining notes are on the crystal's structure and ground state.", "In our tests on five chlorides and bromides, the gap in r²SCAN with a U was up to 1.5 eV too narrow. We have tested no fluoride, whose gap may be several eV too narrow.", "r²SCAN+U can choose the wrong magnetic order, or give one to a crystal that really has none."], "caution": "Some of these results are doubtful; see the notes after them.", "structure": {"cell": {"a": 5.077, "c": 9.73}, "sites": [["Li", "2c", "1/3", "2/3", 0.25], ["Ca", "2b", 0, 0, 0], ["Ni", "2d", "2/3", "1/3", 0.25], ["F", "12i", 0.0159, 0.3648, 0.6408]], "relaxed_in": "r²SCAN+U (U = 2.4 eV on Ni)", "starting_structure": "a calculated one from the Materials Project"}, "values": {"electronic_permittivity": null, "refractive_index": null, "principal_refractive_indices": null, "birefringence": null, "reflectance_below_the_gap": null, "electronic_polarisability_Å3_per_formula_unit": null, "electronic_permittivity_tensor": null, "born_charges_e": null}, "ground_state": {"method": "r²SCAN+U", "program": "dft", "energy_above_hull_meV_per_atom": 23, "magnetic_order": "antiferromagnetic", "kind_of_order_is_decided_in_this_method": false}, "notes_on_the_results": {"notes": ["No permittivity is given. In HSE06 this magnet came out with no gap, or almost none. Its states weren't searched in that functional, so that needn't be the lowest.", "The remaining notes are on the crystal's structure and ground state.", "Another structure of this formula, one from the Materials Project in space group Cc, which starts out like the crystal and relaxes to a lower minimum that is 2% smaller in volume, lies 10 meV per atom below the crystal.", "The magnetic order is undecided, since the lowest states are too close to rank with confidence.", "The gap depends on the order: in r²SCAN+U and on the same k-points, another state, with a net moment of 3.0 μB per formula unit, has a gap that is 0.05 eV narrower."]}, "run_times": {"this_property": ["HSE06 single point (18 atoms, 32 k-points, spin-polarised): 6.7 min on 16 vCPUs (Intel Xeon)."]}}